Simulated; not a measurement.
{"title": "HF breaking the Si–N back bond of (*NH)₃SiF, on α-cristobalite SiO₂(101) with 4.9 single silanols per nm²", "sort": "cleavage of a back bond", "process": "chemical etching, by neutral molecules or atoms in a vacuum, with no ions, light or solvent", "equation": "(*NH)₃SiF + HF(g) → (*NH)₂SiF₂ + *NH₂", "notation": "A star marks an atom that is bound to the rest of the solid, a dot a dangling bond, and (g) one molecule or atom in the gas.", "surface": "α-cristobalite SiO₂(101) with 4.9 single silanols per nm². NH took the place of three of the O atoms that bind the reacting atom to the solid. On the reacting Si atom, F took the place of OH.", "molecules": ["HF, hydrogen fluoride"], "series": [{"series": "A molecule breaks one of a surface atom's bonds (the proton's relay: none; the surface: α-cristobalite SiO₂(101) with 4.9 single silanols per nm²; the site: 1; the bond: to *NH (a back bond); the atom's end groups: F; the atom's bonds to the solid: 3; the atom's replaced neighbours: 3 NH)", "what_changes": "the etchant", "here": "HF"}, {"series": "A molecule breaks one of a surface atom's bonds (the etchant: HF; the surface: α-cristobalite SiO₂(101) with 4.9 single silanols per nm²; the site: 1; the bond: to *NH (a back bond); the atom's end groups: F; the atom's bonds to the solid: 3; the atom's replaced neighbours: 3 NH)", "what_changes": "the proton's relay", "here": "none"}, {"series": "A molecule breaks one of a surface atom's bonds (the etchant: HF; the proton's relay: none; the surface: α-cristobalite SiO₂(101) with 4.9 single silanols per nm²; the site: 1; the atom's end groups: F; the atom's bonds to the solid: 3; the kind of bond: one to the solid)", "what_changes": "the atom's replaced neighbours, and where an atom has unlike bonds the one that breaks", "here": "3 NH, bond to *NH (a back bond)"}], "method": {"slab": "The slab was cut from the bulk crystal, with two sheets of tetrahedra. Its lowest layers are held at the bulk's places, and their cut bonds are capped with H. Its top was annealed with the learned potential PET-MAD-S 1.6, and r²SCAN+rVV10 then chose among several forms. For this record DFT relaxed all but the 40 held atoms of the slab's 114 (Si₃₂N₃H₁₈O₆₀F), in a periodic cell of 12.86 by 12.86 Å at 99° (1.63 nm²) that is 22.5 Å high.", "dft": "Plane-wave PAW DFT, with a cutoff of 570 eV (around which the plane waves fade out), the Γ point alone, Gaussian smearing of 0.01 eV and a dipole correction. Each gas is one molecule in a box, at the same cutoff. Structures were converged on r²SCAN+rVV10's own forces, to 0.03 eV/Å unless a doubt says otherwise, by our optimiser, in which a learned potential only chooses the next point. Each energy is then a single point with a search for lower electronic states, magnetic ones included. The values in HSE06-D3(BJ), rev-vdW-DF2, RPBE and ωB97M-V are such single points on r²SCAN+rVV10's structures, and not those methods' own minima or saddles. RPBE has no dispersion term, so can put a state that dispersion binds, as it does a large adsorbed molecule, far too high.", "search": "Paths were searched with the potential PET-MAD (PET-MAD-S 1.6, learned from r²SCAN without spin), with D3(BJ) added. From 3 choices of reacting atoms it relaxed 157 poses with the bonds half made, tried to climb from 7 of them to saddles, and drove the bonds from 16 other starts, and found 15 paths, repeats included. 4 of the lowest paths were then tried in DFT. The record gives one that runs downhill from the gas if there is one, and otherwise the lowest, preferring those without side reactions. Each saddle has a negative curvature in DFT, and was followed down on both sides. A lower path, or another reaction altogether, may exist. Any barrier between the gas and the path's start wasn't searched for in DFT. Beside those counts, a second search from 26 new starts, with another learned potential, offered DFT two further paths. The lowest product was also sought by a second search, from new starts.", "clusters": "A value “on a cluster” is the slab's in ωB97M-V, plus the named method's less ωB97M-V's on H9F2N3Si2, which is cut from each structure around the reacting atoms, with H on its 5 cut bonds. A gas is its own cluster. Those runs are the DFT code's, all-electron and scalar-relativistic, with the functionals in x2c-TZVPPall with added diffuse functions, and with no counterpoise correction. CCSD(T) is on restricted Hartree–Fock orbitals, with a frozen core and frozen natural orbitals, in x2c-TZVPPall, and MP2 adds the step to x2c-QZVPPall with diffuse functions, without extrapolating. Whatever the cluster leaves out, such as most of a molecule's binding by dispersion, stays the hybrid's. As a test of the cut, the change from r²SCAN+rVV10 to ωB97M-V in the barrier differs by 0.06 eV between cluster and slab, or 6% of that value. The lowest product has a cluster of its own, around its reacting atoms and any other changed bonds, which is cut from the surface before the step too. No test of that cut is given.", "zero_point_terms": "They are harmonic, from the vibrations of 11 atoms at and around the reacting bonds, with all the others held.", "warnings": "The optimiser's points go through the program's interface for dynamics, which can warn of a trajectory's energy whenever the search jumps to an unrelated structure. A real change of electronic state at a given structure shows against its single point, and is then listed as a doubt."}, "known_errors": ["Where 17 saddles from the same search were set against experiments, mostly for small molecules on silicon and metals, r²SCAN+rVV10's energy from the gas was off by 0.38 eV on average (70% of their mean size), and too low in 16. Against seven measured activation energies of eliminations from silanes, halodisilanes and germanes in the gas, r²SCAN+rVV10 with zero-point terms was off by 0.18 eV on average (8%), and missed our mark on the changes between like reactions (0.28 eV off, or about 100% of their mean size). On those molecules ωB97M-V (7%) and CCSD(T) (5%) met our marks. The highest step of one atom's removal didn't predict the measured activation energies of eight whole etches of Si and SiO₂, and missed our mark. Three of those, all by halogens or their atoms, had a stage for which no path to a stable product was found, and the other five were off by 0.8 eV on average (about 80%).", "In a random 44 steps with a whole barrier, a harder search from another seed moved that by a mean 0.04 eV (3%), and lowered no highest saddle by over 0.05 eV, but in two it found only a barrier 0.3 or 0.5 eV (5 or 48%) higher. Of eight with a partial or stray path, it lowered one by 1.05 eV (75% of those barriers' mean). Of 11 with no barrier, it gave a saddle in one. ", "Energies are electronic ones, extrapolated to no smearing, with no zero-point, thermal or entropy terms and no spin–orbit coupling. They hold for this slab and coverage, and the slab's size wasn't varied for this case."], "reacting_bonds": {"mechanism_searched": "The reacting Si atom gains F, and the N atom from which it parts gains H.", "site_and_mechanism": "directly", "bonds_to_form": ["Si81–F115", "N85–H116"], "bonds_to_break": ["F115–H116", "Si81–N85"]}, "outcome": "Two saddles were found on the path.", "values": [{"quantity": "barrier", "definition": "The energy of saddle 1 less that of the adsorbed complex. It's the path's largest rise from a minimum to a later saddle. The path itself starts 0.28 eV above the latter, and no barrier between those two was calculated.", "eV": {"r²SCAN+rVV10": 1.07, "CCSD(T) on a cluster": 1.25, "HSE06-D3(BJ)": 1.14, "rev-vdW-DF2": 1.02, "RPBE": 1.1, "ωB97M-V": 1.16}, "agreement": "The slab's 4 methods with dispersion span 0.14 eV, or 13% of r²SCAN+rVV10's value.", "zero_point_term_to_add_eV": {"r²SCAN+rVV10": -0.03}}, {"quantity": "saddle's energy from the gas", "definition": "The energy of saddle 1 less that of the reactants apart. It's negative where the saddle lies below the gas's level.", "eV": {"r²SCAN+rVV10": 0.39, "CCSD(T) on a cluster": 0.64, "HSE06-D3(BJ)": 0.51, "rev-vdW-DF2": 0.4, "RPBE": 0.73, "ωB97M-V": 0.54}, "agreement": "The slab's 4 methods with dispersion agree on the sign, and span 0.15 eV, or 38% of r²SCAN+rVV10's value. RPBE, without dispersion, has the same sign as r²SCAN+rVV10.", "zero_point_term_to_add_eV": {"r²SCAN+rVV10": 0.05}}, {"quantity": "reverse barrier", "definition": "The energy of saddle 1 less that of the path's end. It's the largest such rise on the way back from the path's end.", "eV": {"r²SCAN+rVV10": 1.0, "CCSD(T) on a cluster": 1.11, "HSE06-D3(BJ)": 0.94, "rev-vdW-DF2": 0.79, "RPBE": 0.62, "ωB97M-V": 1.06}, "agreement": "The slab's 4 methods with dispersion span 0.27 eV, or 27% of r²SCAN+rVV10's value.", "zero_point_term_to_add_eV": {"r²SCAN+rVV10": -0.08}}, {"quantity": "adsorption energy", "definition": "The energy of the adsorbed complex less that of the reactants apart. It's negative where the gas binds, before it reacts. Only places near the reacting sites were searched.", "eV": {"CCSD(T) on a cluster": -0.61, "HSE06-D3(BJ)": -0.63, "rev-vdW-DF2": -0.62, "RPBE": -0.37, "ωB97M-V": -0.62}, "zero_point_term_to_add_eV": {"r²SCAN+rVV10": 0.08}}, {"quantity": "reaction energy", "definition": "The energy of the path's end less that of the reactants apart. It's negative where the step releases energy. The product is the minimum in which this path ends, and may not be the lowest.", "eV": {"r²SCAN+rVV10": -0.61, "CCSD(T) on a cluster": -0.48, "HSE06-D3(BJ)": -0.43, "rev-vdW-DF2": -0.39, "RPBE": 0.11, "ωB97M-V": -0.52}, "agreement": "The slab's 4 methods with dispersion agree on the sign, and span 0.22 eV, or 36% of r²SCAN+rVV10's value. RPBE, without dispersion, has the opposite sign to r²SCAN+rVV10.", "zero_point_term_to_add_eV": {"r²SCAN+rVV10": 0.13}}, {"quantity": "reaction energy to the lowest product found", "definition": "The same equation's energy, to the lowest product of a separate search over sites and conformers, which a learned potential proposed and DFT relaxed. No path to that product was calculated. This case's series take this value. Its route or site: directly. In it N57 is bonded to H113, H116 and Si53; Si81 is bonded to F115, F114, N85 and N78; F115 is bonded to Si81; H116 is bonded to N57.", "eV": {"r²SCAN+rVV10": -0.73, "CCSD(T) on a cluster": -0.64, "HSE06-D3(BJ)": -0.58, "rev-vdW-DF2": -0.62, "RPBE": -0.31, "ωB97M-V": -0.67}, "agreement": "The slab's 4 methods with dispersion agree on the sign, and span 0.15 eV, or 21% of r²SCAN+rVV10's value. RPBE, without dispersion, has the same sign as r²SCAN+rVV10."}], "rate_constants": {"about": "log₁₀ of rates in s⁻¹ over one saddle at one site, by harmonic transition-state theory. Each takes its method's energies, and r²SCAN+rVV10's quantum vibrations of the atoms that the zero-point terms cover, with those under 50 cm⁻¹ raised to that. The spread is that of the methods with dispersion. It isn't the whole error, since tunnelling, other paths, anharmonic motion and the other atoms' entropy are left out. None is given where a barrier is too low for the theory, or from a molecule that the method binds by under 3kT. They haven't been checked against measurements, and aren't rates of growth or etching.", "tables": [{"of": "From the gas over saddle 1. It's for a free site and an ideal gas at 1 Torr, and holds while adsorbed molecules mostly desorb again. None is given where they would mostly fill the site.", "rates": [{"celsius": 25, "log10_per_second": {"r²SCAN+rVV10": null, "CCSD(T) on a cluster": -8.8, "HSE06-D3(BJ)": -6.7, "rev-vdW-DF2": -4.8, "RPBE": -10.4, "ωB97M-V": -7.2}}, {"celsius": 250, "log10_per_second": {"r²SCAN+rVV10": -1.7, "CCSD(T) on a cluster": -4.1, "HSE06-D3(BJ)": -2.9, "rev-vdW-DF2": -1.8, "RPBE": -5.1, "ωB97M-V": -3.2}, "spread_in_decades": 2.4}, {"celsius": 600, "log10_per_second": {"r²SCAN+rVV10": -0.1, "CCSD(T) on a cluster": -1.6, "HSE06-D3(BJ)": -0.9, "rev-vdW-DF2": -0.2, "RPBE": -2.2, "ωB97M-V": -1.1}, "spread_in_decades": 1.5}]}, {"of": "From the adsorbed complex over saddle 1. The molecule can desorb instead, so this doesn't rank gases by how readily they react.", "rates": [{"celsius": 25, "log10_per_second": {"r²SCAN+rVV10": -5.4, "CCSD(T) on a cluster": -8.5, "HSE06-D3(BJ)": -6.7, "rev-vdW-DF2": -4.7, "RPBE": -6.0, "ωB97M-V": -7.0}, "spread_in_decades": 3.8}, {"celsius": 250, "log10_per_second": {"r²SCAN+rVV10": 2.0, "CCSD(T) on a cluster": 0.3, "HSE06-D3(BJ)": 1.3, "rev-vdW-DF2": 2.4, "RPBE": 1.7, "ωB97M-V": 1.1}, "spread_in_decades": 2.1}, {"celsius": 600, "log10_per_second": {"r²SCAN+rVV10": 5.9, "CCSD(T) on a cluster": 4.9, "HSE06-D3(BJ)": 5.5, "rev-vdW-DF2": 6.1, "RPBE": 5.7, "ωB97M-V": 5.3}, "spread_in_decades": 1.2}]}, {"of": "Backwards from the path's end over saddle 1.", "rates": [{"celsius": 25, "log10_per_second": {"r²SCAN+rVV10": -2.9, "CCSD(T) on a cluster": -4.9, "HSE06-D3(BJ)": -2.0, "rev-vdW-DF2": 0.5, "RPBE": 3.3, "ωB97M-V": -4.1}, "spread_in_decades": 5.4}, {"celsius": 250, "log10_per_second": {"r²SCAN+rVV10": 3.7, "CCSD(T) on a cluster": 2.5, "HSE06-D3(BJ)": 4.2, "rev-vdW-DF2": 5.6, "RPBE": 7.3, "ωB97M-V": 3.0}, "spread_in_decades": 3.1}, {"celsius": 600, "log10_per_second": {"r²SCAN+rVV10": 7.2, "CCSD(T) on a cluster": 6.5, "HSE06-D3(BJ)": 7.5, "rev-vdW-DF2": 8.3, "RPBE": 9.3, "ωB97M-V": 6.8}, "spread_in_decades": 1.8}]}]}, "states": {"about": "All of these are r²SCAN+rVV10's, unless a key names another method. An atom's number is its place in the cell, and a bonded neighbour is any atom within about 1.3 times the sum of the covalent radii, which at a saddle can be a mere contact. Energies count from the surface before the step, with any arriving gas far away. An imaginary wavenumber is from DFT's curvature along a direction that the optimiser's model gave, so its size is a lower limit. Stiff vibrations are the harmonic ones above 1300 cm⁻¹, of the atoms around the reacting bonds alone. A slab's gap and edges are those of the whole thin slab at its k-points, surface states and underside included, so they aren't the material's own. Where a molecule has no bound empty level, its LUMO is a state of its box. The dipole is the whole cell's, and is positive where its positive end is on top.", "in_order": [{"state": "the surface before the step", "is": "a minimum", "lengths_Å": {"Si81–N85": 1.7}, "stiff_vibrations_per_cm": [3515, 3519, 3544], "bonded_neighbours_Å": {"Si81": "F114 1.60, N85 1.70, N57 1.70, N78 1.71", "N85": "H111 1.01, Si61 1.70, Si81 1.70"}, "bader_charges_e": {"Si81": 3.28, "N85": -2.0}, "gap_eV": {"r²SCAN+rVV10": 5.53, "HSE06-D3(BJ)": 6.44}, "band_edges_from_the_vacuum_eV": {"r²SCAN+rVV10": {"highest_filled": -7.02, "lowest_empty": -1.49}, "HSE06-D3(BJ)": {"highest_filled": -7.77, "lowest_empty": -1.33}}, "dipole_e_Å": 0.0, "angles_deg": {"Si81–N85–Si61": 134}}, {"state": "the arriving gas", "is": "a molecule of HF", "lengths_Å": {"F115–H116": 0.92}, "stiff_vibrations_per_cm": [4095], "bonded_neighbours_Å": {"F115": "H116 0.92", "H116": "F115 0.92"}, "bader_charges_e": {"F115": -0.72, "H116": 0.72}, "homo_lumo_gap_eV": {"r²SCAN+rVV10": 9.73, "HSE06-D3(BJ)": 10.74}}, {"state": "the adsorbed complex", "is": "a minimum off the path, the lowest that was found with the gas whole, which may lie at another site", "lengths_Å": {"F115–H116": 0.95, "H116–O97": 1.66, "F115–H102": 1.84}, "stiff_vibrations_per_cm": [3420, 3517, 3522, 3544], "bonded_neighbours_Å": {"O97": "H101 0.97, Si73 1.64", "H102": "O98 0.97", "F115": "H116 0.95", "H116": "F115 0.95"}, "bader_charges_e": {"O97": -1.45, "H102": 0.66, "F115": -0.77, "H116": 0.74, "sum over the atoms from the gas": -0.03}, "gap_eV": {"r²SCAN+rVV10": 5.52, "HSE06-D3(BJ)": 6.45}, "dipole_e_Å": -0.15}, {"state": "the path's start", "is": "a minimum", "energy_eV": -0.4, "lengths_Å": {"Si81–F115": 3.24, "N85–H116": 1.7, "F115–H116": 0.96, "Si81–N85": 1.74}}, {"state": "saddle 1", "is": "a saddle", "energy_eV": 0.39, "lengths_Å": {"Si81–F115": 2.17, "N85–H116": 1.16, "F115–H116": 1.29, "Si81–N85": 1.83}, "angles_deg": {"H116–F115–Si81": 68, "N85–Si81–F115": 69, "F115–H116–N85": 138, "Si81–N85–H116": 84}, "imaginary_wavenumber_per_cm": 487, "stiff_vibrations_per_cm": [1493, 1909, 3450, 3525, 3531], "bonded_neighbours_Å": {"Si81": "F114 1.59, F115 2.17, N78 1.69, N57 1.73, N85 1.83", "N85": "H111 1.02, H116 1.16, Si61 1.76, Si81 1.83", "F115": "Si81 2.17", "H116": "N85 1.16"}, "bader_charges_e": {"Si81": 3.27, "N85": -1.86, "F115": -0.8, "H116": 0.59, "sum over the atoms from the gas": -0.21}, "gap_eV": {"r²SCAN+rVV10": 5.58, "HSE06-D3(BJ)": 6.53}, "dipole_e_Å": -0.3}, {"state": "intermediate 1", "is": "a minimum", "energy_eV": -0.42, "lengths_Å": {"Si81–F115": 1.67, "N85–H116": 1.02, "F115–H116": 2.13, "Si81–N85": 1.94}}, {"state": "saddle 2", "is": "a saddle", "energy_eV": -0.4, "lengths_Å": {"Si81–F115": 1.66, "N85–H116": 1.02, "F115–H116": 2.1, "Si81–N85": 2.02}, "angles_deg": {"H116–F115–Si81": 82, "N85–Si81–F115": 80, "F115–H116–N85": 93, "Si81–N85–H116": 104}, "imaginary_wavenumber_per_cm": 39, "stiff_vibrations_per_cm": [1585, 3371, 3462, 3516, 3548], "bonded_neighbours_Å": {"Si81": "F115 1.66, F114 1.67, N78 1.71, N57 1.76, N85 2.02", "N85": "H116 1.02, H111 1.03, Si61 1.79, Si81 2.02", "F115": "Si81 1.66", "H116": "N85 1.02"}, "bader_charges_e": {"Si81": 3.29, "N85": -1.62, "F115": -0.87, "H116": 0.43, "sum over the atoms from the gas": -0.44}, "gap_eV": {"r²SCAN+rVV10": 5.38, "HSE06-D3(BJ)": 6.31}, "dipole_e_Å": -0.2}, {"state": "the path's end", "is": "a minimum", "energy_eV": -0.61, "lengths_Å": {"Si81–F115": 1.59, "N85–H116": 1.01, "F115–H116": 2.83, "Si81–N85": 2.75}, "stiff_vibrations_per_cm": [1586, 3500, 3533, 3553, 3609], "bonded_neighbours_Å": {"Si81": "F115 1.59, F114 1.62, N57 1.68, N78 1.70", "N85": "H111 1.01, H116 1.01, Si61 1.70", "F115": "Si81 1.59", "H116": "N85 1.01"}, "bader_charges_e": {"Si81": 3.3, "N85": -1.58, "F115": -0.88, "H116": 0.4, "sum over the atoms from the gas": -0.48}, "gap_eV": {"r²SCAN+rVV10": 5.65, "HSE06-D3(BJ)": 6.58}, "dipole_e_Å": -0.08}]}, "structures": {"about": "Positions in Å of the reacting groups and the atoms that hold them, with the vacuum along +z. The minima and saddles are r²SCAN+rVV10's. The slab is periodic in its plane, so two bonded atoms may be printed a cell apart.", "the path's start": "N57 5.16 11.18 11.51; Si61 7.44 14.11 11.87; N78 3.73 13.30 12.52; Si81 5.07 12.30 12.78; N85 6.47 13.30 13.05; H111 7.08 12.86 13.73; F114 4.98 11.47 14.14; F115 5.13 14.99 14.58; H116 5.72 14.44 14.07", "saddle 1": "N57 5.20 11.27 11.54; Si61 7.50 14.09 11.83; N78 3.71 13.27 12.53; Si81 5.03 12.29 12.93; N85 6.65 13.15 13.05; H111 7.31 12.45 13.40; F114 5.01 11.20 14.08; F115 5.05 13.66 14.61; H116 6.16 13.68 13.96", "saddle 2": "N57 5.31 11.34 11.57; Si61 7.51 14.05 11.80; N78 3.71 13.24 12.56; Si81 4.90 12.13 13.09; N85 6.70 13.05 13.04; H111 7.31 12.23 13.15; F114 4.37 10.68 13.70; F115 4.99 12.67 14.65; H116 6.76 13.55 13.93", "the path's end": "N57 5.38 11.33 11.64; Si61 7.51 14.33 11.78; N78 3.55 13.13 12.67; Si81 4.63 11.87 13.04; N85 6.49 13.88 13.08; H111 6.96 13.34 13.79; F114 3.78 10.57 13.51; F115 5.37 12.03 14.44; H116 5.99 14.64 13.53"}, "run_times": ["relaxations with the learned potential PET-MAD and D3(BJ) (114 atoms): 102 s on 8 vCPUs (Intel Xeon).", "r²SCAN+rVV10 relaxation, with the learned potential PET-MAD choosing the steps, 11 runs (114 to 116 atoms): 31 to 282 s each on 16 vCPUs (AMD EPYC, AMD EPYC 9755, Intel Xeon).", "r²SCAN+rVV10 single point, with a search for lower electronic states, 16 runs (114 to 116 atoms): 45 to 188 s each on 16 vCPUs (AMD EPYC, AMD EPYC 9755, Intel Xeon, Intel Xeon Platinum 8175M).", "search for the lowest product with the learned potential PET-MAD and D3(BJ) (116 atoms): 287 s on 16 vCPUs (AMD EPYC).", "search for the step's paths with the learned potential PET-MAD and D3(BJ) (116 atoms): 2,040 s on 16 vCPUs (Intel Xeon).", "starts for a second search with the learned potential PET-MAD and D3(BJ) (116 atoms): 258 s on 8 vCPUs (Intel Xeon).", "searches for saddles and their ends with a learned potential, and not DFT (116 atoms): 32 s on one shared H100.", "single points on a second search's paths with the learned potential PET-MAD and D3(BJ) (116 atoms): 84 s on 4 vCPUs (Intel Xeon).", "r²SCAN+rVV10 relaxation of a molecule in the DFT code, with the learned potential PET-MAD choosing the steps (2 atoms): 11 s on 8 vCPUs (AMD EPYC).", "r²SCAN+rVV10 single point of a molecule in the DFT code, with a search for lower electronic states (2 atoms): 17 s on 8 vCPUs (AMD EPYC).", "r²SCAN+rVV10 search for saddles and their ends in the DFT code, with the learned potential PET-MAD choosing the steps (116 atoms): 929 s on 16 vCPUs (AMD EPYC).", "first guesses at the step's saddles with the learned potential PET-MAD and D3(BJ) (116 atoms): 402 s on 16 vCPUs (AMD EPYC).", "relaxations with a learned potential, and not DFT (116 atoms): 73 s on one shared H100.", "checks of the proposed structures with the learned potential PET-MAD and D3(BJ) (116 atoms): 19 s on 8 vCPUs (Intel Xeon).", "rev-vdW-DF2 single point, with a search for lower electronic states, 2 runs (114 to 116 atoms): 58 to 87 s each on 16 vCPUs (Intel Xeon, Intel Xeon 6975P-C).", "RPBE single point, with a search for lower electronic states, 2 runs (114 to 116 atoms): 39 to 76 s each on 16 vCPUs (Intel Xeon).", "HSE06-D3(BJ) single point, with a search for lower electronic states, 2 runs (114 to 116 atoms): 260 to 663 s each on 16 vCPUs (Intel Xeon, Intel Xeon 6975P-C).", "ωB97M-V single point, with a search for lower electronic states, 2 runs (114 to 116 atoms): 565 to 723 s each on 16 vCPUs (AMD EPYC, Intel Xeon).", "rev-vdW-DF2 single point of a molecule in the DFT code, with a search for lower electronic states (2 atoms): 9 s on 8 vCPUs (AMD EPYC).", "RPBE single point of a molecule in the DFT code, with a search for lower electronic states (2 atoms): 6 s on 8 vCPUs (AMD EPYC).", "HSE06-D3(BJ) single point of a molecule in the DFT code, with a search for lower electronic states (2 atoms): 12 s on 8 vCPUs (AMD EPYC).", "ωB97M-V single point of a molecule in the DFT code, with a search for lower electronic states (2 atoms): 30 s on 8 vCPUs (AMD EPYC).", "rev-vdW-DF2 single points on 4 structures in the DFT code, with a search for lower electronic states (116 atoms): 121 s on 16 vCPUs (AMD EPYC).", "RPBE single points on 4 structures in the DFT code, with a search for lower electronic states (116 atoms): 212 s on 16 vCPUs (Intel Xeon Platinum 8488C).", "HSE06-D3(BJ) single points on 4 structures in the DFT code, with a search for lower electronic states (116 atoms): 1,151 s on 16 vCPUs (Intel Xeon).", "ωB97M-V single points on 4 structures in the DFT code, with a search for lower electronic states (116 atoms): 3,536 s on 16 vCPUs (Intel Xeon 6975P-C).", "r²SCAN+rVV10 force constants by finite differences in the DFT code, 5 runs (114 to 116 atoms): 434 to 1,641 s each on 16 vCPUs (AMD EPYC, AMD EPYC 9755, AMD EPYC 9R45, Intel Xeon).", "r²SCAN+rVV10 force constants by finite differences in the DFT code (2 atoms): 25 s on 8 vCPUs (AMD EPYC).", "single points of a molecule or a capped cluster in HSE06-D3(BJ), ωB97M-V, r²SCAN+rVV10, in a triple-zeta basis, in the DFT code, 8 runs (2 to 16 atoms): 3 to 30 s each on 8 vCPUs (AMD EPYC, AMD EPYC 9755, Intel Xeon).", "CCSD(T) of a molecule or a capped cluster in a triple-zeta basis, with MP2 in a quadruple-zeta one, in the DFT code, 7 runs (14 to 16 atoms): 21 to 125 s each on 16 vCPUs (AMD EPYC, AMD EPYC 9755, Intel Xeon).", "CCSD(T) of a molecule or a capped cluster in a triple-zeta basis, with MP2 in a quadruple-zeta one, in the DFT code (2 atoms): 4 s on 8 vCPUs (AMD EPYC)."]}